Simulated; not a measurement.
{"formula": "Ba6IrP", "space_group": "P-31m", "property": "Bader charges", "method": {"name": "r²SCAN+rVV10, with Bader's analysis of the density", "program": "our DFT code", "known_error": "In our tests on over 100 crystals, our DFT code's and VASP's mean charges of an element differed by 0.01 e in the median, and by about 0.3 e at most, in perchlorates, where our DFT code's match a calculation with all the electrons."}, "notes": ["A Bader charge is not an oxidation state: in a salt it's usually smaller, and in an alloy it also counts how the atoms share the space.", "Our own script averages the atoms' charges, and gives any maximum of the density on a bond between two like atoms of a non-metal or metalloid to those atoms.", "The values leave out spin–orbit coupling.", "The remaining notes are on the crystal's structure and ground state.", "r²SCAN+rVV10 can give a metal moments that are too large, or that the real one lacks, and can choose the wrong order."], "caution": "Some of these results are doubtful; see the notes after them.", "values": {"mean_charges_e": null}, "structure": {"cell": {"a": 7.861, "c": 7.878}, "sites": [["Ba", "6k", 0.3016, 0, 0.2402], ["Ir", "1a", 0, 0, 0], ["P", "1b", 0, 0, 0.5]], "relaxed_in": "r²SCAN+rVV10", "starting_structure": "a calculated one from the Alexandria database"}, "ground_state": {"method": "r²SCAN+rVV10", "program": "our DFT code", "energy_above_hull_meV_per_atom": 107, "magnetic_order": "ferromagnetic", "kind_of_order_is_decided_in_this_method": false}, "notes_on_the_results": {"notes": ["A run for this analysis departs from the ground state's: a moment differs by 0.74 μB. So one of the two isn't converged, or they are in different states. For that reason its figures, which follow, don't count as the crystal's values.", "Bader charges, in e, as each element's mean: Ba +0.67, Ir −2.12 and P −1.88.", "The atoms' regions have mean volumes, in Å³, of: Ba 55.1, Ir 47.7 and P 43.3.", "The remaining notes are on the crystal's structure and ground state.", "The magnetic order is undecided, since no order with opposed spins was tried."]}, "run_times": {"this_property": ["Our DFT code, r²SCAN+rVV10 single point with Bader charges, 2 runs (8 atoms, 7×7×7 k-mesh, spin-polarised): 71 to 76 s each on 16 vCPUs (AMD EPYC)."]}}